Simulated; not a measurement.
{"formula": "TiS2Cl2", "space_group": "C2/m", "property": "orbital make-up of the electronic states", "method": {"name": "r²SCAN+rVV10, with Löwdin's projections of the states", "program": "our DFT code", "known_error": "In our tests on 61 crystals, our DFT code and VASP agreed within 0.05 eV on a centre and 1 point on a share nine times in ten, but another choice of orbitals often changes a share by 10 to 60% of itself, and typically moves a centre by 0.1 eV, or by 0.3 for an early metal's d and 0.7 for a metal's p."}, "notes": ["Our DFT code projects the states on free atoms' orbitals, made orthogonal by Löwdin's method, and our own script averages over energy, so counts and shares are approximate.", "A shell's centre is the mean energy of the middle 80% of its filled states, over all its element's atoms, and its marks are the means around their 10% and 90% points. Its count includes its share of the bonds, so a formally empty shell has one too.", "Energies are from the valence-band top, and states are counted down to −17 eV. A shell may have gaps between its marks, so its centre is a mean and needn't be a level. Weight in a distant band can pull a mark far out, and the centre too.", "The shares of the highest filled and the lowest empty state are means over any states that are degenerate with them. Those within 0.3 eV can differ, since a flatter band nearby can outweigh that state.", "The rest of the states lies in shells that aren't named, such as most elements' outer s, or in no orbital, as between the atoms. Most metals' empty p shells aren't projected on, so their neighbours' counts and shares take in part of that weight."], "caution": "The crystal's structure or ground state is in some doubt; see the notes after the results.", "values": {"filled_shells": {"Ti 3d": {"electrons_per_atom": 2.6, "centre_eV": null, "lower_mark_eV": null, "upper_mark_eV": -0.5}, "S 3p": {"electrons_per_atom": 4.2, "centre_eV": -3.5, "lower_mark_eV": null, "upper_mark_eV": -0.7}, "Cl 3p": {"electrons_per_atom": 5.4, "centre_eV": -3.06, "lower_mark_eV": -4.8, "upper_mark_eV": -1.6}}, "shares_within_0.3_eV_of_the_valence_band_top_percent": {"S 3p": 62, "Ti 3d": 29, "Cl 3p": 7, "the rest": 1}, "shares_within_0.3_eV_of_the_conduction_band_bottom_percent": {"Ti 3d": 79, "Cl 3p": 9, "S 3p": 8, "the rest": 3}, "shares_of_the_highest_filled_state_percent": {"S 3p": 63, "Ti 3d": 29, "Cl 3p": 7, "the rest": 1}, "shares_of_the_lowest_empty_state_percent": {"Ti 3d": 82, "S 3p": 8, "Cl 3p": 7, "the rest": 3}}, "structure": {"cell": {"a": 6.213, "b": 11.277, "c": 6.584, "beta": 113.09}, "sites": [["Ti", "4g", 0, 0.1434, 0], ["S", "4i", 0.1448, 0, 0.3176], ["S", "4i", 0.324, 0, 0.1199], ["Cl", "8j", 0.2718, 0.2874, 0.2338]], "relaxed_in": "r²SCAN+rVV10", "starting_structure": "a calculated one from the Alexandria database"}, "ground_state": {"method": "r²SCAN+rVV10", "program": "our DFT code", "energy_above_hull_meV_per_atom": 9, "magnetic_order": "none"}, "notes_on_the_results": {"notes": ["Part of Ti 3d lies far down, among the s bands, which pull its lower mark down to −8.5 eV, and can pull its centre too, which comes out at −2.81 eV, so neither is given as a value.", "Part of S 3p lies far down, among the s bands, which pull its lower mark down to −7.2 eV, so that isn't given as a value.", "The remaining notes are on the crystal's structure and ground state.", "At its size, the gap in r²SCAN+rVV10 is typically 20 to 40% too narrow, by our tests, and can be under half the real one."]}, "run_times": {"this_property": ["Our DFT code, r²SCAN+rVV10 single point with density of states (10 atoms, 100 k-points, 1,089-point k-mesh for the density of states): 34 s on 16 vCPUs (Intel Xeon)."]}}